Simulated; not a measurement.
{"formula": "GdCu2InO4", "space_group": "P-3m1", "property": "effective masses", "method": {"name": "r²SCAN without spin–orbit coupling or phonons, as the bare bands' conductivity masses, averaged over each edge's carriers at 300 K", "program": "The DFT code and BoltzTraP2 26.3.1", "known_error": "We have no test on magnets or on bands as narrow as its holes', whose masses depend strongly on the functional, and whose real carriers often hop as small polarons."}, "notes": ["A carrier's mass is the harmonic mean over directions.", "The distance to the next band is the least at one k-point, among the states within 0.1 eV of the edge.", "Spin–orbit coupling on its heavy atoms can change the masses markedly.", "The moments are held in their order, which a real crystal may have lost at 300 K. Another order, even of nearly the same energy, can halve or double a heavy mass.", "The remaining notes are on the crystal's structure and ground state.", "r²SCAN binds monovalent Cu in oxides too weakly against divalent Cu and the metal, by about 0.1 eV for each Cu atom in our test against measurement. So it makes Cu₂O unstable against CuO and Cu, though the real one is stable.", "The gap of an oxide of Zn, Cd, In or tetravalent Sn in r²SCAN is often half the real one.", "r²SCAN can choose the wrong magnetic order, or give one to a crystal that really has none."], "caution": "Some of these results are doubtful; see the notes after them.", "structure": {"cell": {"a": 3.47, "c": 11.423}, "sites": [["Gd", "1a", 0, 0, 0], ["Cu", "2d", "1/3", "2/3", 0.2548], ["In", "1b", 0, 0, 0.5], ["O", "2d", "1/3", "2/3", 0.0966], ["O", "2d", "1/3", "2/3", 0.4142]], "relaxed_in": "r²SCAN", "starting_structure": "a calculated one from the Open Quantum Materials Database"}, "values": {"electron_mass_mₑ": 0.53, "electron_masses_by_direction_mₑ": {"in the ab plane": 0.41, "along c": 1.5}, "electron_density_of_states_mass_mₑ": 0.58, "effective_density_of_conduction_states_at_300_K_per_cm3": 1.1e+19, "distance_to_the_next_conduction_band_of_its_spin_eV": 2.16, "hole_mass_mₑ": 3.4, "hole_masses_by_direction_mₑ": {"in the ab plane": 2.4, "along c": 20}, "hole_density_of_states_mass_mₑ": 11, "effective_density_of_valence_states_at_300_K_per_cm3": 9e+20, "distance_to_the_next_valence_band_of_its_spin_eV": 0.0}, "ground_state": {"method": "r²SCAN", "program": "dft", "energy_above_hull_meV_per_atom": 58, "magnetic_order": "antiferromagnetic"}, "notes_on_the_results": {"notes": ["Two bands of one spin meet at the valence top, to within 5 meV.", "The gap of these bands, 0.86 eV, is well under HSE06's, 1.83, so their edges may be other states than the real ones, or have other shapes.", "The magnetic cell is twice as large as the crystal's primitive cell. That folds the bands, so the next band can be the same one, brought from another wavevector."]}, "run_times": {"this_property": ["r²SCAN single point with band energies, 7 runs (16 atoms, 288 k-points, spin-polarised): from 27 s to 2.5 min (both of those: bands at 320 k-points) on 16 vCPUs, summing to 6.7 min.", "BoltzTraP2, band interpolation and Boltzmann transport (16 atoms, 18 bands, 598 irreducible k-points): 42 s on 4 vCPUs (AMD EPYC).", "Together these used 1.8 vCPU-hours."]}}